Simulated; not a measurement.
{"series": "Cl in place of Ni at the grain boundaries of NiAl (CsCl type)", "what_changes": "the boundary", "about": "These values are gathered from the members' own records, and the series may have further members that aren't given here. A pair of members is compared in the methods that have both. The methods disagree on it if two put it in opposite orders, each by more than any stated margin, and it's otherwise too close to tell if one is within that margin. Signs are counted likewise. A percentage is null where the mean size is within the margin. Agreement between methods doesn't show that they're right.", "quantities": [{"quantity": "segregation energy, in eV: the guest's lowest form at the boundary less its lowest in the bulk, so negative where it's bound", "methods_and_checks": ["r²SCAN relaxations, from a learned potential's search, with the other methods as single points on those structures, scaled to their own lattices. They're at 0 K, with one guest in a small periodic cell. A guest is kept to its named sort of site, in the bulk too, though it may prefer another. In our tests on 6 cases in conducting compounds, twice the area moved the lowest segregation energy by 0.03 eV on average (3% of the mean size, and at most 0.05 eV), and the change in the work of separation by 0.02 eV on average (2% of the mean size, and at most 0.03 eV). Harder searches on other potentials found a form over 0.05 eV lower, in the bulk or at the boundary, in 1 of 20 random cases, and on the faces in 1 of 20. The wider cells were of NiAl, RuAl and TiN, the searches were in those, ZrN and TaN, and neither had a silicide or an antisite. Too few measurements could be compared to pass or fail our segregation energies in conducting compounds. Against the only one, a loosely measured free energy in NiAl, r²SCAN bound the guest too strongly, by 438% of the measured size."], "members": [{"member": "Σ3 (112)[1-10] symmetric tilt boundary", "r²SCAN": -0.62, "PBEsol": -0.54, "RPBE": -0.53}, {"member": "Σ3 (111)[1-10] symmetric tilt boundary", "r²SCAN": -1.7, "PBEsol": -1.38, "RPBE": -1.4}, {"member": "Σ7 (321)[-111] symmetric tilt boundary", "r²SCAN": -1.59, "PBEsol": -1.19, "RPBE": -1.27}, {"member": "Σ5 (210)[001] symmetric tilt boundary", "r²SCAN": -1.43, "PBEsol": -1.09, "RPBE": -1.19}, {"member": "Σ9 (221)[1-10] symmetric tilt boundary", "r²SCAN": -1.26, "PBEsol": -0.9, "RPBE": -1.03}, {"member": "Σ5 (310)[001] symmetric tilt boundary", "r²SCAN": -2.0, "PBEsol": -1.73, "RPBE": -1.64}], "agreement": {"margin": 0.05, "all methods": {"on_each_member's_sign": {"agree": 6, "disagree": 0}, "on_each_pair's_order": {"agree": 15, "disagree": 0}}, "PBEsol against r²SCAN": {"on_each_member's_sign": {"agree": 6, "disagree": 0}, "on_each_pair's_order": {"agree": 15, "disagree": 0}, "mean_difference": 0.295, "mean_absolute_difference_as_percent_of_the_mean_size": 20.6, "mean_absolute_difference_in_changes_between_members_as_percent_of_their_mean_size": 22.6}, "RPBE against r²SCAN": {"on_each_member's_sign": {"agree": 6, "disagree": 0}, "on_each_pair's_order": {"agree": 15, "disagree": 0}, "mean_difference": 0.257, "mean_absolute_difference_as_percent_of_the_mean_size": 17.9, "mean_absolute_difference_in_changes_between_members_as_percent_of_their_mean_size": 20.0}}}, {"quantity": "change in the ideal work of separation, in eV for each guest, when the boundary is parted into two free faces, with the guest in its lowest form on or just under either face", "methods_and_checks": ["r²SCAN relaxations, from a learned potential's search, with the other methods as single points on those structures, scaled to their own lattices. They're at 0 K, with one guest in a small periodic cell. A guest is kept to its named sort of site, in the bulk too, though it may prefer another. In our tests on 6 cases in conducting compounds, twice the area moved the lowest segregation energy by 0.03 eV on average (3% of the mean size, and at most 0.05 eV), and the change in the work of separation by 0.02 eV on average (2% of the mean size, and at most 0.03 eV). Harder searches on other potentials found a form over 0.05 eV lower, in the bulk or at the boundary, in 1 of 20 random cases, and on the faces in 1 of 20. The wider cells were of NiAl, RuAl and TiN, the searches were in those, ZrN and TaN, and neither had a silicide or an antisite. Too few measurements could be compared to pass or fail our changes to cohesion in conducting compounds. r²SCAN had the right sign for 0 of 2 guests that mechanical tests find to strengthen NiAl's boundaries, or for 2 of 2 with the guest left where the cut finds it. No other compound was checked."], "members": [{"member": "Σ3 (112)[1-10] symmetric tilt boundary", "r²SCAN": -5.42, "PBEsol": -4.78, "RPBE": -4.8}, {"member": "Σ3 (111)[1-10] symmetric tilt boundary", "note": "So its faces are metastable, and the value of a guest that disturbs them is unsure by up to about 0.7 eV.", "r²SCAN": -4.63, "PBEsol": -4.15, "RPBE": -4.29}, {"member": "Σ7 (321)[-111] symmetric tilt boundary", "r²SCAN": -4.1, "PBEsol": -3.75, "RPBE": -3.89}, {"member": "Σ5 (210)[001] symmetric tilt boundary", "note": "A form on the faces that relaxed about 0.1 eV lower isn't counted, since in it the guest and another defect lie apart. In r²SCAN, on the faces, the cell without the guest is magnetic, which may be an artefact.", "r²SCAN": -4.82, "PBEsol": -4.47, "RPBE": -4.36}, {"member": "Σ9 (221)[1-10] symmetric tilt boundary", "note": "A form on the faces that relaxed about 0.1 eV lower isn't counted, since in it the guest and another defect lie apart. ", "r²SCAN": -4.95, "PBEsol": -4.55, "RPBE": -4.48}, {"member": "Σ5 (310)[001] symmetric tilt boundary", "note": "In r²SCAN, on the faces, the cell without the guest is magnetic, which may be an artefact.", "r²SCAN": -4.21, "PBEsol": -3.85, "RPBE": -3.85}], "agreement": {"margin": 0.05, "all methods": {"on_each_member's_sign": {"agree": 6, "disagree": 0}, "on_each_pair's_order": {"agree": 14, "disagree": 0, "too_close_to_tell": 1}}, "PBEsol against r²SCAN": {"on_each_member's_sign": {"agree": 6, "disagree": 0}, "on_each_pair's_order": {"agree": 15, "disagree": 0}, "mean_difference": 0.43, "mean_absolute_difference_as_percent_of_the_mean_size": 9.2, "mean_absolute_difference_in_changes_between_members_as_percent_of_their_mean_size": 20.9}, "RPBE against r²SCAN": {"on_each_member's_sign": {"agree": 6, "disagree": 0}, "on_each_pair's_order": {"agree": 14, "disagree": 0, "too_close_to_tell": 1}, "mean_difference": 0.41, "mean_absolute_difference_as_percent_of_the_mean_size": 8.7, "mean_absolute_difference_in_changes_between_members_as_percent_of_their_mean_size": 28.2}}}]}